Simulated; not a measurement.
{"formula": "Ru2CrAl", "space_group": "P4/mmm", "property": "relaxed structure and formation energy", "method": {"name": "r²SCAN", "program": "dft", "known_error": "On magnetic metals in our tests, it missed measured formation enthalpies by 0.08 eV per atom and volumes by 2% on average. Its competing phases and elements may have used one too. Put on one zero, their energies agreed within 0.13 meV per atom in nine of ten, but about one magnetic run in fifty ended in another state."}, "notes": ["A learned potential took the relaxation's first steps, and DFT finished it. No distortion of lower symmetry was looked for, except any that an order of spins or orbitals brings, so the crystal may be unstable against one.", "The hull is built from a list of measured and predicted phases of these elements, in the same method. Most of those were relaxed by a learned potential and then loosely by DFT, which in a few left the potential's cell as it was.", "In our tests the cohesive energies of 22 transition metals missed by 0.4 eV per atom on average, and a compound carries its elements' errors in proportion.", "The states at the Fermi level are averaged over about 0.1 eV.", "The formation energy is relative to hcp Ru, antiferromagnetic bcc Cr and fcc Al.", "r²SCAN puts the magnetic metals Cr, Fe and Co too low in energy beside many of their compounds, so one that has been made can seem unstable, most of all where that element is among its competing phases. In our tests, the formation energies of CoSb, Co₂P, Zr₂Co, HfCo₂, FeGe, FeSi and Cr₃Si lay about 0.1 to 0.2 eV per atom above measured ones, but those of Pt's alloys with Cr or Fe (CrPt₃, FePt, FePt₃ and Fe₃Pt) lay about as far below.", "r²SCAN can give a metal moments that are too large, or that the real one lacks, and can choose the wrong order."], "caution": "Some of these results are doubtful; see the notes after them.", "values": {"formation_energy_eV_per_atom": -0.374, "energy_above_hull_meV_per_atom": 0, "cohesive_energy_eV_per_atom": 5.29, "band_gap_eV": 0.0, "states_at_fermi_level_per_eV_per_atom": 0.44, "unenhanced_sommerfeld_coefficient_mJ_per_K2_per_mol_of_atoms": 1.04, "density_g_per_cm3": 8.91, "volume_Å3_per_atom": 13.1, "magnetic_order": "antiferromagnetic", "kind_of_order_is_decided_in_this_method": false, "net_moment_μB_per_formula_unit": 0.0, "dimensions_of_bonding": 3, "is_polar": false, "nearest_neighbours_Å": {"Ru–Cr": 2.56, "Ru–Al": 2.58}, "neighbours": {"Ru": "4 Cr at 2.56 Å, 4 Al at 2.58 Å and 6 Ru (4 at 2.95, 1 at 2.97 and 1 at 3.05 Å)", "Cr": "8 Ru at 2.56 Å, 4 Cr at 2.95 Å and 2 Al at 3.01 Å", "Al": "8 Ru at 2.58 Å, 4 Al at 2.95 Å and 2 Cr at 3.01 Å"}, "lowest_mixture_of_other_formulas": [{"formula": "CrRu3Al2", "space_group": "Cmmm", "share_of_atoms": 0.75, "formation_energy_eV_per_atom": -0.496, "structure_is_by_analogy": true}, {"formula": "Cr", "share_of_atoms": 0.125}, {"formula": "Ru", "share_of_atoms": 0.125}], "energy_above_that_mixture_meV_per_atom": -1}, "structure": {"cell": {"a": 2.951, "c": 6.018}, "sites": [["Ru", "2g", 0, 0, 0.2467], ["Cr", "1c", 0.5, 0.5, 0], ["Al", "1d", 0.5, 0.5, 0.5]], "relaxed_in": "r²SCAN", "before_relaxation": {"source": "a calculated one from the Open Quantum Materials Database", "space_group": "P4/mmm", "cell": {"a": 2.964, "c": 6.046}, "sites": [["Ru", "2g", 0, 0, 0.2448], ["Cr", "1c", 0.5, 0.5, 0], ["Al", "1d", 0.5, 0.5, 0.5]]}}, "notes_on_the_results": {"notes": ["Another structure of this formula, one from the Materials Project in space group Fm-3m, lies 5 meV per atom above the crystal, which counts as a tie, and has nearly the same volume.", "The relaxed crystal is itself among the listed phases, one from OQMD.", "The magnetic order is undecided, since the lowest states are too close to rank with confidence."]}, "run_times": {"relaxation_and_ground_state": ["The learned potential PET-OMat, first guess at the structure, which DFT may not use (4 atoms): 12 s on 4 vCPUs (AMD EPYC).", "r²SCAN single point, 14 runs: from 5 s (4 atoms, 800 k-points, light settings) to 20 s (16 atoms, 200 k-points, spin-polarised, light settings) on 4 vCPUs (AMD EPYC), summing to 2.7 min.", "r²SCAN single point, 6 runs (spin-polarised): from 9 s (16 atoms, 250 k-points, light settings) to 25 s (16 atoms, 1,024 k-points) on 16 vCPUs (AMD EPYC), summing to 81 s.", "r²SCAN relaxation (4 atoms, 726 k-points, spin-polarised, 5 steps): 12 s on 4 vCPUs (AMD EPYC).", "r²SCAN relaxation, 4 runs (spin-polarised, 5 steps): from 12 s (8 atoms, 350 k-points) to 19 s (4 atoms, 4,096 k-points) on 16 vCPUs (AMD EPYC), summing to 68 s.", "r²SCAN single point, 3 runs (4 atoms, spin-polarised, light settings): from 16 s (810 k-points) to 17 s (800 k-points) on 4 vCPUs (AMD EPYC), summing to 49 s.", "r²SCAN single point with band energies (8 atoms, 2,048 k-points, bands at 207 k-points, spin-polarised): 18 s on 16 vCPUs (AMD EPYC).", "Together these used 60 vCPU-minutes."]}}